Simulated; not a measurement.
{"formula": "CuHBS3O12", "space_group": "P-1", "property": "electric field gradients and quadrupole couplings", "method": {"name": "r²SCAN+U (U = 3 eV on Cu)", "program": "dft", "known_error": "In our tests on 74 crystals, none a known magnet or with a U, 83 quadrupole couplings lay typically 10% from the measured ones, but small ones can be far off, and in four salts with nearly degenerate d orbitals Fe's Mössbauer splittings were mostly 1.6 to 3 times too large."}, "notes": ["The gradients are for atoms at rest. Vzz is the tensor's principal value of largest size. A coupling is the size of eQVzz/h, for the isotope's tabulated quadrupole moment Q (Stone, IAEA, INDC(NDS)-0833, 2021). A site's number counts its element's sites in the structure's order.", "The gradients are those of the magnetic state, whose order, uneven filling of the orbitals or slight distortion can give a site a gradient or an asymmetry that the structure's symmetry forbids. Where it makes a site's atoms differ, the largest is given. An NQR line leaves out the hyperfine field of that order, which would split it.", "Our tests had no ²H. Where water or a CH₃, NH₃ or NH₄ group turns, a measured coupling is an average, and can be far smaller.", "The remaining notes are on the crystal's structure and ground state.", "In our tests on ten oxides and oxychlorides of divalent Cu, the gap in r²SCAN with a U missed measured ones by 0.4 eV on average, and was from 1.0 too narrow to 0.4 too wide.", "r²SCAN+U can choose the wrong magnetic order, or give one to a crystal that really has none."], "caution": "The crystal's structure or ground state is in some doubt; see the notes after the results.", "values": {"sites": {"Cu1": {"Vzz_1e21_V_per_m2": -17.9, "asymmetry": 0.1, "Vzz_axis": "at 85° to its shortest bond (to O)", "isotope": "63Cu", "quadrupole_coupling_size_MHz": 95.2, "highest_NQR_line_MHz": 47.7}, "Cu2": {"Vzz_1e21_V_per_m2": -19.6, "asymmetry": 0.19, "Vzz_axis": "at 85° to its shortest bond (to O)", "isotope": "63Cu", "quadrupole_coupling_size_MHz": 104, "highest_NQR_line_MHz": 52.5}, "H": {"Vzz_1e21_V_per_m2": 2.33, "asymmetry": 0.19, "isotope": "2H", "quadrupole_coupling_size_MHz": 0.161, "highest_NQR_line_MHz": 0.128}, "B": {"Vzz_1e21_V_per_m2": 0.31, "asymmetry": 0.58, "isotope": "11B", "quadrupole_coupling_size_MHz": 0.302, "highest_NQR_line_MHz": 0.159}, "S1": {"Vzz_1e21_V_per_m2": 5.84, "asymmetry": 0.34, "isotope": "33S", "quadrupole_coupling_size_MHz": 9.79, "highest_NQR_line_MHz": 4.99}, "S2": {"Vzz_1e21_V_per_m2": -4.65, "asymmetry": 0.73, "isotope": "33S", "quadrupole_coupling_size_MHz": 7.8, "highest_NQR_line_MHz": 4.23}, "S3": {"Vzz_1e21_V_per_m2": -4.8, "asymmetry": 0.43, "isotope": "33S", "quadrupole_coupling_size_MHz": 8.05, "highest_NQR_line_MHz": 4.15}, "O1": {"Vzz_1e21_V_per_m2": 14.8, "asymmetry": 0.15, "isotope": "17O", "quadrupole_coupling_size_MHz": 9.17, "highest_NQR_line_MHz": 2.74}, "O2": {"Vzz_1e21_V_per_m2": 14.7, "asymmetry": 0.26, "isotope": "17O", "quadrupole_coupling_size_MHz": 9.08, "highest_NQR_line_MHz": 2.69}, "O3": {"Vzz_1e21_V_per_m2": 13.9, "asymmetry": 0.34, "isotope": "17O", "quadrupole_coupling_size_MHz": 8.6, "highest_NQR_line_MHz": 2.52}, "O4": {"Vzz_1e21_V_per_m2": 13.5, "asymmetry": 0.13, "isotope": "17O", "quadrupole_coupling_size_MHz": 8.35, "highest_NQR_line_MHz": 2.5}, "O5": {"Vzz_1e21_V_per_m2": 14.2, "asymmetry": 0.21, "isotope": "17O", "quadrupole_coupling_size_MHz": 8.8, "highest_NQR_line_MHz": 2.62}, "O6": {"Vzz_1e21_V_per_m2": 16.0, "asymmetry": 0.41, "isotope": "17O", "quadrupole_coupling_size_MHz": 9.91, "highest_NQR_line_MHz": 2.88}, "O7": {"Vzz_1e21_V_per_m2": 16.2, "asymmetry": 0.33, "isotope": "17O", "quadrupole_coupling_size_MHz": 10.0, "highest_NQR_line_MHz": 2.94}, "O8": {"Vzz_1e21_V_per_m2": 12.8, "asymmetry": 0.05, "isotope": "17O", "quadrupole_coupling_size_MHz": 7.92, "highest_NQR_line_MHz": 2.38}, "O9": {"Vzz_1e21_V_per_m2": 16.1, "asymmetry": 0.42, "isotope": "17O", "quadrupole_coupling_size_MHz": 9.98, "highest_NQR_line_MHz": 2.9}, "O10": {"Vzz_1e21_V_per_m2": 16.4, "asymmetry": 0.3, "isotope": "17O", "quadrupole_coupling_size_MHz": 10.2, "highest_NQR_line_MHz": 3.0}, "O11": {"Vzz_1e21_V_per_m2": 15.6, "asymmetry": 0.71, "isotope": "17O", "quadrupole_coupling_size_MHz": 9.65, "highest_NQR_line_MHz": 2.68}, "O12": {"Vzz_1e21_V_per_m2": 12.6, "asymmetry": 0.04, "isotope": "17O", "quadrupole_coupling_size_MHz": 7.82, "highest_NQR_line_MHz": 2.35}}}, "structure": {"cell": {"a": 5.34, "b": 7.106, "c": 11.326, "alpha": 80.89, "beta": 80.33, "gamma": 81.44}, "sites": [["Cu", "1a", 0, 0, 0], ["Cu", "1g", 0, 0.5, 0.5], ["H", "2i", 0.4069, 0.0239, 0.3404], ["B", "2i", 0.4866, 0.5213, 0.1766], ["S", "2i", 0.1096, 0.8, 0.2635], ["S", "2i", 0.3237, 0.2989, 0.0446], ["S", "2i", 0.4723, 0.7228, 0.6191], ["O", "2i", 0.016, 0.1635, 0.845], ["O", "2i", 0.0451, 0.3248, 0.647], ["O", "2i", 0.0923, 0.2072, 0.0702], ["O", "2i", 0.157, 0.9709, 0.3054], ["O", "2i", 0.2529, 0.3353, 0.4045], ["O", "2i", 0.2812, 0.4361, 0.1396], ["O", "2i", 0.3111, 0.4329, 0.926], ["O", "2i", 0.3196, 0.6986, 0.5321], ["O", "2i", 0.3668, 0.6181, 0.742], ["O", "2i", 0.3813, 0.6905, 0.2329], ["O", "2i", 0.4353, 0.9347, 0.6368], ["O", "2i", 0.4378, 0.8225, 0.9552]], "relaxed_in": "r²SCAN+U (U = 3 eV on Cu)", "starting_structure": "a calculated one from the Open Quantum Materials Database"}, "ground_state": {"method": "r²SCAN+U", "program": "dft", "energy_above_hull_meV_per_atom": 0, "magnetic_order": "ferrimagnetic"}, "notes_on_the_results": {"notes": ["By Löwdin's projections, Cu1's d orbitals hold 9.19 electrons, and dxy + dx²−y² − (dxz + dyz)/2 − dz² is −0.73, with z along the axis of Vzz; Cu2's d orbitals hold 9.18 electrons, and dxy + dx²−y² − (dxz + dyz)/2 − dz² is −0.74, with z along the axis of Vzz. These counts move charge from anions to cations, so they compare only between sites with like neighbours, and to about 0.03 electron. A positive imbalance makes Vzz more positive, but uneven p orbitals, which aren't counted, often outweigh it.", "The remaining notes are on the crystal's structure and ground state.", "Its opposed Cu moments are equal, as in an antiferromagnet, and it counts as ferrimagnetic only because no symmetry relates their sites.", "The electrons with a U may settle in several states, and this is the lowest that a search found in this cell."]}, "run_times": {"this_property": ["r²SCAN+U single point with electric field gradients (36 atoms, 120 k-points, spin-polarised): 81 s on 16 vCPUs (AMD EPYC).", "r²SCAN+U single point (36 atoms, 120 k-points, spin-polarised): 2.8 min on 16 vCPUs (Intel Xeon).", "Together these used 66 vCPU-minutes."]}}